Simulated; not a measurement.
{"material": "amorphous SiO₂/largely crystalline HfO₂ with an oxide layer of 50% Mg and 50% Zr", "family": "dipole layers between amorphous silica and largely crystalline hafnia", "design": {"dopant": "Zr", "codopant": "Mg", "share": 50}, "added_cations_1e14_per_cm2": {"Mg": 3.63, "Zr": 3.63}, "method": "Learned potentials made this structure. NEP89 quenched the two films, and PET-MAD relaxed them, and then, with every mass set to 25 u, melted the middle of the stack at 5000 K, held it at 3200 K for 4.5 ps, cooled it to 1400 K in 9 ps and then to 100 K, and relaxed it. r²SCAN at 500 eV (PAW, Γ point, dipole correction) then relaxed it for up to 12 steps, towards 0.12 eV/Å. Atoms tagged 0 stayed where the potentials put them, and those tagged 2 moved as one body. The undoped stacks' and crystalline oxides' values were calculated beforehand in the DFT code, with the same PAW files. A threshold shift is the vacuum step of a blank, which is the same stack with a layer of HfO₂, less this stack's.", "check_against_measurements": "This method missed its check: for six elements, differences between mean shifts were 0.32 V off, where 0.25 was allowed and predicting no change gives 0.44. That supports a large change's direction, and not its size. The other quantities are unchecked. No measured shift was compared for Zr.", "limits": "There is no silicon channel, gate metal or fixed charge, and the layer was put at the interface by hand. The potentials have no explicit long-range electrostatics. PET-MAD's energies favour large dipoles more than r²SCAN's do, so it probably exaggerates differences between layers. The slab's free faces can set its gap. The melt's height is fixed by an assumed volume for each oxide, which the added thickness mostly repeats.", "note": "This is one small glass. Its step scatters from glass to glass by 0.6 to 1.2 V, depending on the layer, so only the mean of many is a prediction. A state's shares are as the DFT code divides it among the atoms, and another division would give other shares.", "zero_of_the_shifts": "The blank only adds HfO₂ to HfO₂, which should shift nothing, yet its vacuum step lies 0.26 ± 0.05 V from that of the stack with no layer, for an unknown cause. So the zero of these shifts is unsure by about that much, and those from the blank were mostly more negative than the measured ones. This layer's mean shift is negative from the blank and positive from the stack with no layer, so the calculation doesn't show which way it moves a threshold.", "threshold_shift_of_all_cells_V": {"mean": -0.186, "standard_error": 0.068, "cells": 127, "mean_from_the_stack_with_no_layer": 0.075}, "r2SCAN": {"vacuum_step_hafnia_less_silica_eV": -2.256, "slab_gap_eV": 3.821, "highest_filled_state_shares": {"O": 0.94, "Si": 0.04, "Hf": 0.0, "Mg": 0.01, "Zr": 0.0}, "lowest_empty_state_shares": {"O": 0.4, "Si": 0.0, "Hf": 0.57, "Mg": 0.0, "Zr": 0.03}, "threshold_shift_V": 1.305, "largest_force_left_eV_per_angstrom": 0.099, "dopants": {"Mg": {"effective_coordination_number": 4.62, "oxygen_bond_angstrom": 2.065, "share_of_its_oxygens_on_Si": 0.61, "share_of_its_oxygens_on_Hf": 0.5}, "Zr": {"effective_coordination_number": 4.71, "oxygen_bond_angstrom": 2.056, "share_of_its_oxygens_on_Si": 0.53, "share_of_its_oxygens_on_Hf": 0.47}}, "Si_O_Si_bridges": 39, "oxygens_on_one_Si": 19, "O_O_bonds": 0}, "structure_from_the_learned_potentials": {"cell_angstrom": [10.5, 10.5, 29.0], "elements": "O O O O Si O O Si O O O Si O O Si O O Si O O O O O O O O O O Si O Si O Si O O Si O Si O O O O Si O Si O O Si O O Si Si Si O O Si O O O O O Si Si O Si Si O Si Si Si O O O O O O O O O O Hf Hf Hf Hf Hf O Hf O O Hf Hf O O O O O O O O Hf O O O Hf Hf O Hf O O Hf Hf O Hf O O Hf O O O O O O Hf O O Hf Hf Hf O O Hf Hf Hf O Hf O O O O O O O O O O O O O Mg Zr O O Mg Zr O Mg O O O O Zr Mg Zr O", "tags": "01000010101100001000110010110110011101110110101010101000111111100011011021212121222121112212122222112212122111122221211112211211211122221111122111111111111111111111", "positions_angstrom": [[1.927, 1.31, 7.853], [5.549, 0.737, 14.136], [3.949, 4.829, 6.082], [0.362, 1.265, 5.732], [1.901, 1.433, 6.22], [4.692, 8.739, 5.598], [7.56, 5.046, 12.359], [2.369, 4.428, 6.212], [1.298, 8.225, 13.906], [0.579, 6.617, 7.656], [2.135, 3.8, 11.554], [5.1, 8.224, 11.617], [9.398, 4.539, 7.433], [5.057, 4.369, 8.282], [8.849, 8.543, 6.277], [2.846, 0.21, 5.706], [9.958, 9.928, 12.294], [0.757, 1.27, 8.969], [10.086, 7.746, 5.556], [2.122, 8.178, 6.077], [2.632, 8.558, 16.107], [8.189, 7.199, 10.492], [7.41, 8.107, 5.644], [7.438, 3.297, 8.658], [5.63, 3.108, 10.654], [5.612, 6.641, 6.891], [4.772, 8.133, 10.006], [1.711, 8.71, 11.472], [5.364, 5.053, 6.852], [10.107, 3.954, 11.993], [4.742, 2.091, 14.683], [6.166, 9.104, 7.716], [8.04, 3.655, 7.181], [8.142, 2.853, 13.677], [0.292, 5.127, 9.786], [8.71, 8.377, 9.468], [9.86, 1.13, 8.165], [0.801, 4.87, 16.093], [4.596, 3.197, 13.468], [0.561, 2.634, 9.806], [2.357, 2.89, 5.658], [7.875, 9.702, 9.885], [7.192, 6.106, 11.157], [6.804, 4.389, 6.37], [1.204, 8.012, 15.553], [1.598, 4.3, 7.667], [2.186, 6.234, 12.367], [5.981, 8.136, 6.408], [7.415, 1.146, 11.636], [1.528, 5.65, 5.457], [6.303, 9.867, 14.734], [9.491, 1.085, 6.578], [6.125, 3.926, 9.423], [8.904, 10.156, 6.126], [3.611, 9.394, 7.904], [0.962, 7.053, 6.138], [1.109, 6.428, 15.775], [10.216, 8.557, 9.955], [6.032, 6.928, 12.041], [1.018, 0.231, 10.15], [6.599, 5.421, 9.874], [6.712, 10.478, 10.726], [2.284, 7.796, 12.639], [8.875, 8.168, 7.852], [4.966, 9.235, 8.795], [0.256, 5.11, 8.171], [9.708, 4.356, 16.041], [0.714, 3.894, 10.794], [3.306, 9.262, 6.304], [0.424, 9.519, 11.011], [5.472, 0.085, 9.642], [8.444, 2.309, 6.358], [2.606, 6.584, 23.481], [2.415, 2.647, 19.388], [2.602, 1.335, 23.484], [7.669, 5.54, 17.849], [6.104, 9.024, 23.54], [9.716, 0.142, 19.82], [4.351, 1.374, 21.53], [4.329, 5.618, 17.573], [9.605, 5.213, 22.01], [4.354, 2.628, 23.114], [0.856, 7.876, 23.111], [9.242, 4.357, 18.133], [7.853, 7.877, 23.111], [7.737, 8.207, 17.768], [0.902, 6.785, 19.395], [0.907, 8.393, 18.079], [7.854, 1.377, 21.529], [0.855, 2.626, 23.112], [0.922, 1.374, 19.41], [2.605, 9.025, 23.543], [5.495, 2.852, 15.902], [0.856, 4.098, 21.723], [0.85, 1.376, 21.528], [2.605, 3.776, 23.541], [9.603, 6.581, 23.482], [7.852, 6.626, 21.527], [0.626, 5.349, 17.89], [2.785, 9.295, 18.071], [6.103, 6.583, 23.481], [9.605, 3.772, 23.535], [4.582, 8.166, 17.695], [2.607, 10.463, 22.015], [9.307, 4.566, 13.652], [6.104, 1.334, 23.484], [6.104, 5.213, 22.01], [6.189, 10.094, 16.291], [9.5, 5.39, 19.874], [7.693, 6.856, 19.416], [4.194, 1.599, 19.435], [7.854, 9.35, 21.724], [6.104, 10.463, 22.014], [9.605, 9.021, 23.535], [6.105, 3.775, 23.538], [8.072, 1.521, 19.368], [4.352, 6.624, 21.524], [6.071, 8.119, 19.704], [2.53, 0.104, 19.862], [1.802, 3.624, 16.644], [6.057, 5.522, 19.9], [4.354, 4.098, 21.724], [4.354, 7.875, 23.112], [1.214, 0.626, 17.457], [4.285, 0.217, 18.016], [7.855, 2.628, 23.112], [6.162, 9.609, 18.165], [5.997, 4.236, 17.247], [4.354, 9.348, 21.725], [2.635, 5.486, 19.846], [4.609, 6.954, 15.872], [4.452, 6.76, 19.401], [9.606, 10.463, 22.012], [0.858, 9.349, 21.725], [2.605, 5.212, 22.011], [7.854, 4.099, 21.722], [6.166, 0.582, 19.765], [1.021, 4.308, 14.392], [4.756, 3.23, 18.52], [2.76, 7.933, 19.55], [3.566, 5.931, 14.617], [9.605, 1.331, 23.484], [0.853, 6.624, 21.527], [7.519, 3.054, 18.17], [6.063, 9.495, 11.881], [7.892, 9.962, 14.178], [8.915, 6.565, 13.926], [8.059, 0.2, 17.939], [6.458, 3.01, 12.346], [9.483, 9.164, 17.928], [6.139, 5.724, 15.634], [10.452, 1.349, 14.51], [6.903, 6.585, 13.974], [8.85, 1.001, 13.259], [9.864, 2.64, 19.069], [2.892, 4.219, 18.324], [5.835, 8.274, 14.587], [10.257, 8.759, 15.837], [3.19, 1.622, 15.038], [9.532, 7.858, 19.514], [2.794, 4.568, 13.285], [9.541, 8.477, 13.923], [1.399, 1.788, 15.764], [3.854, 8.24, 12.638]]}, "structure_after_r2SCAN": {"cell_angstrom": [10.5, 10.5, 29.0], "elements": "O O O O Si O O Si O O O Si O O Si O O Si O O O O O O O O O O Si O Si O Si O O Si O Si O O O O Si O Si O O Si O O Si Si Si O O Si O O O O O Si Si O Si Si O Si Si Si O O O O O O O O O O Hf Hf Hf Hf Hf O Hf O O Hf Hf O O O O O O O O Hf O O O Hf Hf O Hf O O Hf Hf O Hf O O Hf O O O O O O Hf O O Hf Hf Hf O O Hf Hf Hf O Hf O O O O O O O O O O O O O Mg Zr O O Mg Zr O Mg O O O O Zr Mg Zr O", "tags": "01000010101100001000110010110110011101110110101010101000111111100011011021212121222121112212122222112212122111122221211112211211211122221111122111111111111111111111", "positions_angstrom": [[1.927, 1.31, 7.853], [5.741, 0.688, 13.891], [3.949, 4.829, 6.082], [0.362, 1.265, 5.732], [1.901, 1.433, 6.22], [4.692, 8.739, 5.598], [7.725, 5.026, 12.239], [2.369, 4.428, 6.212], [1.45, 8.082, 13.644], [0.579, 6.617, 7.656], [2.221, 3.722, 11.392], [5.252, 8.196, 11.564], [9.398, 4.539, 7.433], [5.057, 4.369, 8.282], [8.849, 8.543, 6.277], [2.846, 0.21, 5.706], [10.139, 9.85, 12.193], [0.757, 1.27, 8.969], [10.086, 7.746, 5.556], [2.122, 8.178, 6.077], [2.868, 8.494, 15.796], [8.348, 7.23, 10.505], [7.41, 8.107, 5.644], [7.438, 3.297, 8.658], [5.666, 3.262, 10.683], [5.612, 6.641, 6.891], [4.844, 8.108, 9.98], [1.903, 8.644, 11.246], [5.364, 5.053, 6.852], [10.21, 3.806, 11.942], [4.947, 2.017, 14.487], [6.166, 9.104, 7.716], [8.04, 3.655, 7.181], [8.291, 2.822, 13.606], [0.309, 5.142, 9.791], [8.806, 8.401, 9.445], [9.86, 1.13, 8.165], [1.078, 4.805, 15.833], [4.784, 3.15, 13.315], [0.506, 2.654, 9.72], [2.357, 2.89, 5.658], [7.96, 9.72, 9.825], [7.334, 6.096, 11.057], [6.804, 4.389, 6.37], [1.421, 7.944, 15.289], [1.598, 4.3, 7.667], [2.524, 6.176, 12.062], [5.981, 8.136, 6.408], [7.516, 1.172, 11.524], [1.528, 5.65, 5.457], [6.512, 9.83, 14.476], [9.491, 1.085, 6.578], [6.158, 3.99, 9.398], [8.904, 10.156, 6.126], [3.611, 9.394, 7.904], [0.962, 7.053, 6.138], [1.327, 6.377, 15.563], [10.34, 8.608, 9.82], [6.153, 6.875, 11.952], [1.13, 0.292, 10.165], [6.736, 5.488, 9.737], [6.798, 10.482, 10.659], [2.484, 7.723, 12.406], [8.875, 8.168, 7.852], [4.966, 9.235, 8.795], [0.256, 5.11, 8.171], [9.976, 4.266, 15.786], [0.77, 3.866, 10.716], [3.306, 9.262, 6.304], [0.596, 9.486, 10.908], [5.499, 0.077, 9.65], [8.444, 2.309, 6.358], [2.866, 6.505, 23.16], [2.664, 2.558, 19.075], [2.862, 1.256, 23.163], [7.949, 5.482, 17.524], [6.364, 8.945, 23.219], [9.972, 0.055, 19.515], [4.611, 1.296, 21.209], [4.559, 5.559, 17.296], [9.864, 5.134, 21.688], [4.614, 2.549, 22.793], [1.115, 7.798, 22.79], [9.493, 4.274, 17.85], [8.113, 7.798, 22.79], [7.993, 8.154, 17.466], [1.171, 6.71, 19.083], [1.171, 8.29, 17.763], [8.113, 1.298, 21.208], [1.114, 2.548, 22.791], [1.177, 1.29, 19.101], [2.864, 8.946, 23.222], [5.732, 2.764, 15.692], [1.115, 4.019, 21.402], [1.11, 1.297, 21.207], [2.864, 3.697, 23.22], [9.862, 6.502, 23.161], [8.111, 6.548, 21.206], [0.883, 5.252, 17.618], [3.033, 9.228, 17.761], [6.362, 6.505, 23.16], [9.864, 3.694, 23.214], [4.832, 8.114, 17.399], [2.866, 10.384, 21.694], [9.475, 4.528, 13.568], [6.364, 1.256, 23.163], [6.364, 5.134, 21.69], [6.421, 10.096, 16.028], [9.745, 5.308, 19.57], [7.96, 6.788, 19.091], [4.444, 1.521, 19.121], [8.113, 9.271, 21.403], [6.364, 10.385, 21.693], [9.864, 8.942, 23.214], [6.364, 3.696, 23.217], [8.333, 1.441, 19.045], [4.612, 6.546, 21.204], [6.331, 8.037, 19.403], [2.781, 0.018, 19.555], [2.079, 3.557, 16.374], [6.32, 5.435, 19.565], [4.614, 4.019, 21.403], [4.613, 7.796, 22.79], [1.444, 0.523, 17.171], [4.52, 0.153, 17.708], [8.114, 2.549, 22.791], [6.42, 9.543, 17.865], [6.243, 4.183, 16.995], [4.614, 9.269, 21.404], [2.898, 5.407, 19.547], [4.804, 6.894, 15.603], [4.709, 6.699, 19.095], [9.865, 10.384, 21.691], [1.118, 9.27, 21.404], [2.864, 5.134, 21.69], [8.113, 4.021, 21.402], [6.426, 0.504, 19.449], [1.273, 4.284, 14.155], [5.008, 3.172, 18.263], [3.015, 7.859, 19.242], [3.739, 5.857, 14.399], [9.864, 1.252, 23.163], [1.113, 6.545, 21.206], [7.768, 3.0, 17.904], [6.241, 9.447, 11.822], [8.103, 9.932, 13.965], [9.126, 6.532, 13.794], [8.334, 0.145, 17.614], [6.653, 3.038, 12.262], [9.753, 9.103, 17.634], [6.342, 5.655, 15.385], [10.664, 1.338, 14.264], [7.139, 6.555, 13.817], [9.026, 1.018, 13.08], [10.123, 2.544, 18.742], [3.162, 4.139, 18.042], [6.053, 8.231, 14.391], [10.496, 8.729, 15.581], [3.416, 1.515, 14.846], [9.799, 7.776, 19.202], [3.049, 4.494, 13.027], [9.723, 8.449, 13.702], [1.617, 1.736, 15.512], [4.007, 8.271, 12.581]]}, "run_times": ["melt and quench of 2 cells with the learned potential PET-MAD, 64 runs (164 atoms): 2,145 to 4,724 s each on 4 vCPUs (AMD EPYC, Intel Xeon).", "r²SCAN relaxation, 127 runs (164 atoms): 98 to 1,416 s each on 16 vCPUs (AMD EPYC, Intel Xeon).", "HSE06 single point, 4 runs (164 atoms): 370 to 740 s each on 16 vCPUs (AMD EPYC, Intel Xeon)."]}